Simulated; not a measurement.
{"formula": "Mn5Ni", "space_group": "Amm2", "property": "magnetic ground state among collinear orders", "method": {"name": "r²SCAN", "program": "dft", "known_error": "On metals of V to Ni other than oxides and halides in our tests, it told rightly whether a magnet has a net moment or is an antiferromagnet in 82 of 96, made strong magnets' net moments 14% too large on average, and gave moments to 13 of 22 that have no magnetic order. Its competing phases and elements may have used any of our builds. Put on one zero, their energies agreed within 0.13 meV per atom in nine of ten, but about one magnetic run in fifty ended in another state."}, "notes": ["The moments are spins alone, and a site's is that within a sphere whose radius is about 0.4 of its atom's shortest bond.", "A label such as Mn3 counts that element's sites, in the structure's order.", "Plain r²SCAN's moments in the antiferromagnetic metals that we tested were about right where the measured ones are large, but 1 to 2 μB too high where those are about 2 μB or less. Plain r²SCAN also gives moments, small or large, to many metals that have no magnetic order.", "r²SCAN's large moments on Mn made several metals' volumes over 5% too large in our tests."], "caution": "Some of these results are doubtful; see the notes after them.", "values": {"magnetic_order": "antiferromagnetic", "kind_of_order_is_decided_in_this_method": true, "net_moment_μB_per_formula_unit": 0.0, "site_moments_μB": {"Mn3": [3.63, -3.63], "Mn1": [3.54, -3.54], "Mn2": [3.51, -3.51], "Ni": [0.54, -0.54]}, "list_of_orders": [{"order": "the ground state's order (spins opposed in 2/3 of the Mn–Mn pairs at 2.55 Å, 2/3 at 2.68 Å and none at 4.34 Å)", "energy_meV_per_magnetic_atom": -220}, {"order": "spins opposed in 2/3 of the Mn–Mn pairs at 2.55 Å, 3/5 at 2.68 Å and none at 4.34 Å", "energy_meV_per_magnetic_atom": -199}, {"order": "spins opposed in 2/3 of the Mn–Mn pairs at 2.55 Å, 3/5 at 2.68 Å and all at 4.34 Å", "energy_meV_per_magnetic_atom": -160}, {"order": "spins opposed in none of the Mn–Mn pairs at 2.55 Å, 2/3 at 2.68 Å and none at 4.34 Å", "energy_meV_per_magnetic_atom": -137}, {"order": "parallel spins", "energy_meV_per_magnetic_atom": 0}]}, "structure": {"cell": {"a": 4.339, "b": 8.123, "c": 4.567}, "sites": [["Mn", "2a", 0, 0, 0], ["Mn", "4d", 0, 0.1621, 0.4679], ["Mn", "4e", 0.5, 0.1666, 0.8561], ["Ni", "2b", 0.5, 0, 0.3517]], "relaxed_in": "r²SCAN", "starting_structure": "a calculated one from the Alexandria database"}, "ground_state": {"method": "r²SCAN", "program": "dft", "energy_above_hull_meV_per_atom": 25}, "notes_on_the_results": {"notes": ["By their coarse meshes of k-points, the list's energies can be several meV off.", "The crystal's relaxation began in space group P-62m with 6 atoms in the primitive cell, and didn't keep that symmetry.", "Spins are opposed in all of the Mn1–Mn2 pairs at 2.51 Å and in none of the Mn2–Ni pairs at 2.59 Å.", "This is the lowest state found from 24 collinear starts. The list's distances and energies, per Mn or Ni atom, are from rougher runs with fewer k-points, on one structure close to the final one. With the two compared states relaxed and with the full k-points, this state lies 148 meV per Mn or Ni atom below the state that parallel spins led to. Some spins of a parallel start turned over by themselves, so there is no relaxed parallel state to compare with. The list leaves out further states, from −123 up."]}}